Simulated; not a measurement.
{"formula": "InSbSe3", "space_group": "Cmc2_1", "property": "effective masses", "method": {"name": "r²SCAN+rVV10 without spin–orbit coupling or phonons, as the bare bands' conductivity masses, averaged over each edge's carriers at 300 K", "program": "The DFT code and BoltzTraP2 26.3.1", "known_error": "In our tests against HSE06 with spin–orbit coupling, r²SCAN's mean masses were 8% off for the electrons of 12 semiconductors and 13% off for the holes of nine, which were mostly too light."}, "notes": ["The layers lie in the ac plane.", "A carrier's mass is the harmonic mean over directions.", "The distance to the next band is the least at one k-point, among the states within 0.1 eV of the edge.", "Spin–orbit coupling on its heavy atoms can change the masses markedly.", "Coordinates of k are in the reciprocal axes of the conventional cell."], "caution": "The crystal's structure or ground state is in some doubt; see the notes after the results.", "values": {"electron_mass_mₑ": 0.34, "electron_masses_by_direction_mₑ": {"along a": 0.24, "along c": 0.39, "along b": 0.46}, "electron_mass_within_layers_mₑ": 0.3, "electron_density_of_states_mass_mₑ": 0.5, "effective_density_of_conduction_states_at_300_K_per_cm3": 8.8e+18, "conduction_bottom_at": "near k = (0, 0.33, 0)", "distance_to_the_next_conduction_band_eV": 0.46, "hole_mass_mₑ": 0.47, "hole_masses_by_direction_mₑ": {"along a": 0.32, "along c": 0.39, "along b": 1.4}, "hole_mass_within_layers_mₑ": 0.35, "hole_density_of_states_mass_mₑ": 0.87, "effective_density_of_valence_states_at_300_K_per_cm3": 2e+19, "valence_top_at": "near k = (0.2, 1, 0)", "distance_to_the_next_valence_band_eV": 0.71}, "structure": {"cell": {"a": 3.953, "b": 19.818, "c": 6.822}, "sites": [["In", "4a", 0, 0.1587, 0], ["Sb", "4a", 0, 0.3515, 0.0042], ["Se", "4a", 0, 0.0749, 0.6716], ["Se", "4a", 0, 0.2541, 0.3499], ["Se", "4a", 0, 0.4169, 0.6603]], "relaxed_in": "r²SCAN+rVV10", "starting_structure": "a calculated one from the Alexandria database"}, "ground_state": {"method": "r²SCAN+rVV10", "program": "dft", "energy_above_hull_meV_per_atom": 22, "magnetic_order": "none"}, "notes_on_the_results": {"notes": ["The remaining notes are on the crystal's structure and ground state.", "The crystal lies 22 meV per atom above another structure of this formula, one from the Materials Project in space group Pnma.", "In r²SCAN+rVV10, a gap as narrow as this crystal's is often half the real one, or less."]}, "run_times": {"this_property": ["r²SCAN+rVV10 single point with band energies, 6 runs (10 atoms, 135 k-points): from 14 s (bands at 51 k-points) to 25 s (bands at 320 k-points) on 16 vCPUs (AMD EPYC), summing to 2.1 min.", "r²SCAN+rVV10 single point with band energies (10 atoms, 135 k-points, bands at 1 k-point): 40 s on 4 vCPUs (Intel Xeon).", "BoltzTraP2, band interpolation and Boltzmann transport (10 atoms, 4 bands, 751 irreducible k-points): 24 s on 4 vCPUs (AMD EPYC).", "Together these used 37 vCPU-minutes."]}}